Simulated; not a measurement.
{"property": "XPS core-level shifts at a defect", "host": "4H-SiC", "formula": "SiC", "space_group": "P6_3mc", "defect": "a vacancy of C", "symbol": "v_C(-2)", "charge": -2, "series": ["Core-level shifts of the host's atoms around native defects in 4H-SiC"], "method": "Every value is calculated by DFT, and not measured, in the plane-wave PAW program VASP 6.6.1. The cell has 160 sites, on a lattice from r²SCAN in our DFT code, with one mean-value k-point, a cutoff of 410 eV and the PAW files C and Si_GW. The start is the lowest state of this charge in an earlier search of many sites, shapes and spins, in r²SCAN and HSE06. Its relaxation is in the meta-GGA r²SCAN, as a closed shell. That state's bonds, charges and core levels are used to choose at most three atoms, within 5.5 Å of the defect. On that structure, r²SCAN, the screened hybrid HSE06 and the GGA PBEsol give each one's binding energy as the difference of two total energies (ΔSCF), without and with a whole core hole. Its electron leaves the cell, the valence electrons relax, and the atoms and the other core electrons are held. The hole has no spin, and there is no spin–orbit coupling. Such an energy holds a constant of the PAW file, so only its shift is given, from a reference in the same supercell. Our own code aligns each cell with the perfect one by its far atoms' core levels, and takes out the potential of a charged defect's images, as Kumagai and Oba's point charges (Phys. Rev. B 89, 195205) in the crystal's calculated static permittivity. Bader charges are from critic2, with the smooth valence density summed in the whole density's basins, so they can differ from all-electron ones. The warm-ups start from neutral atoms' density, which in a charged cell draws a harmless warning from VASP's mixer (BRMIX).", "definitions": "A positive shift is to a higher binding energy. It's that between two peaks of one sample, with one Fermi level, in the limit of few defects. A defect that moves the Fermi level also moves all the peaks together, which isn't counted. A charged defect's own potential is counted, with no screening by free carriers or by a nearby defect of the other sign. The initial-state part is from the Kohn–Sham core level in the ground state, and the screening part is the rest, which is negative where the electrons screen the hole better than at the reference. The final state is the one that an SCF with a closed shell reached, and there are no satellites, widths or intensities. Few atoms lie beside a dilute defect, so a shift doesn't show that its peak could be seen. A small v is a vacancy.", "lab_check": "This method missed its lab check, whose mark was a mean miss of 25%. On 36 shifts of a host's atom with one or two known bonds changed, r²SCAN's mean miss was 0.63 eV, or 56% of the measured shifts' mean size (59% in HSE06 and 52% in PBEsol). Of the 34 that were measured at 0.3 eV or more, it gave 33 the right sign and 1 almost no shift, but it gave the smaller shift of Si–H in silicon the wrong sign. All are lines of O, C, Si, Ge or As, so no metal's line was checked, and none was measured at a lone defect in a bulk crystal. They are of the same bond at a surface, at an interface or in a film, where its strain, screening and charge differ. Our shift was too large in 13 of the 14 where our defect was charged (mostly O–H), and too small in 15 of the 22 where it was neutral. On 6 shifts between two forms of a guest, mostly in heavily doped or implanted samples, r²SCAN's mean miss was 2.55 eV (89%), with every sign right. Most of that miss is from two shifts in SiO₂ between forms of opposite charge, which it made about 2.5 times too large.", "known_error": "In our tests in r²SCAN, a cell about twice as large moved 35 shifts at 16 charged defects by a mean 0.02 eV (1.5% of their mean size) and at most 0.08, and 12 shifts at 6 neutral ones by a mean 0.04 eV (6%) and at most 0.15, at a deep defect in silicon. A cutoff of 600 eV with harder PAW files for the light elements moved 20 shifts by a mean 0.01 eV (0.7%). Like atoms' core levels in the perfect cells differ by up to 0.04 eV, and mostly by under 0.01, so a shift of under 0.1 eV means little. Searching 61 defects again, with three times the random moves, found a lower state at 7 of their 183 stable charges (4%).", "notes": ["Any electrons in the empty site are counted in its neighbours' Bader charges, and can be shared out unevenly among like atoms, so only their sum is reliable.", "In our tests on a few gas molecules, the frozen core of this PAW file for Si made Si 2p shifts about 10% larger than all-electron ΔSCF's in PySCF with bonds to F or Cl, and about 20% with bonds to O."], "lines": [{"line": "Si 2p", "atom": "Si1", "which": "the Si whose bonds the defect changes most, or one of several such, which is on or near a site of its own, 1.2 Å from the nearest part of the defect", "neighbours_in_r²SCAN": "3 C at 2.14 to 2.16 Å and 3 Si at 2.46 to 2.47 Å", "Bader_charge_in_r²SCAN_e": 1.74, "against": "the line of Si on the same kind of site in the perfect crystal", "shift_eV": {"r²SCAN": -1.48, "HSE06": -1.37, "PBEsol": -1.35}, "shift_from_the_mean_line_of_all_its_sites_eV": {"r²SCAN": -1.46, "HSE06": -1.35, "PBEsol": -1.32}, "agreement_between_methods": "The three methods agree on the sign. They span 0.13 eV, or 9% of their mean size.", "parts_in_r²SCAN_eV": {"initial_state": -0.93, "screening": -0.55}, "alignment_and_images_included_in_r²SCAN_eV": -0.7, "reference_sites_in_r²SCAN": [{"share": 0.5, "neighbours": "4 C at 1.88 to 1.89 Å", "Bader_charge_e": 2.74, "shift_from_the_mean_eV": -0.02}, {"is_this_atom's": true, "share": 0.5, "neighbours": "4 C at 1.89 to 1.90 Å", "Bader_charge_e": 2.73, "shift_from_the_mean_eV": 0.02}]}, {"line": "C 1s", "atom": "C7", "which": "of the C at and around the defect, the one with the largest initial-state shift, which is on or near a site of its own, 3.0 Å from the nearest part of the defect", "neighbours_in_r²SCAN": "4 Si at 1.85 to 2.14 Å", "Bader_charge_in_r²SCAN_e": -2.64, "against": "the line of C on the same kind of site in the perfect crystal", "shift_eV": {"r²SCAN": -1.33, "HSE06": -1.34, "PBEsol": -1.25}, "shift_from_the_mean_line_of_all_its_sites_eV": {"r²SCAN": -1.31, "HSE06": -1.31, "PBEsol": -1.23}, "agreement_between_methods": "The three methods agree on the sign. They span 0.09 eV, or 7% of their mean size.", "parts_in_r²SCAN_eV": {"initial_state": -1.08, "screening": -0.25}, "alignment_and_images_included_in_r²SCAN_eV": -0.68, "reference_sites_in_r²SCAN": [{"share": 0.5, "neighbours": "4 Si at 1.88 to 1.90 Å", "Bader_charge_e": -2.73, "shift_from_the_mean_eV": -0.03}, {"is_this_atom's": true, "share": 0.5, "neighbours": "4 Si at 1.89 Å", "Bader_charge_e": -2.73, "shift_from_the_mean_eV": 0.03}]}, {"line": "Si 2p", "atom": "Si4", "which": "of the Si at and around the defect, the one with the largest initial-state shift, which is on or near a site of its own, 1.9 Å from the nearest part of the defect", "neighbours_in_r²SCAN": "3 C at 1.90 to 1.97 Å and 1 Si at 2.46 Å", "Bader_charge_in_r²SCAN_e": 1.64, "against": "the line of Si on the same kind of site in the perfect crystal", "shift_eV": {"r²SCAN": -1.73, "HSE06": -1.72, "PBEsol": -1.59}, "shift_from_the_mean_line_of_all_its_sites_eV": {"r²SCAN": -1.71, "HSE06": -1.7, "PBEsol": -1.57}, "agreement_between_methods": "The three methods agree on the sign. They span 0.14 eV, or 8% of their mean size.", "parts_in_r²SCAN_eV": {"initial_state": -1.37, "screening": -0.36}, "alignment_and_images_included_in_r²SCAN_eV": -0.7, "reference_sites_in_r²SCAN": [{"share": 0.5, "neighbours": "4 C at 1.88 to 1.89 Å", "Bader_charge_e": 2.74, "shift_from_the_mean_eV": -0.02}, {"is_this_atom's": true, "share": 0.5, "neighbours": "4 C at 1.89 to 1.90 Å", "Bader_charge_e": 2.73, "shift_from_the_mean_eV": 0.02}]}], "structure_in_r²SCAN": {"shape": "A 4-fold site of C is empty. Of the host's other atoms, these have drawn together: Si–Si from 3.08 to 2.46 Å, Si–Si from 3.08 to 2.46 Å and Si–Si from 3.08 to 2.47 Å. The empty site of C is of kind 2 of 2, which has 4 Si at 1.89 Å in the perfect crystal.", "largest_force_eV_per_Å": 0.02, "triplet_above_the_closed_shell_at_this_structure_and_k_point_eV": 1.31, "nearest_and_most_shifted_atoms": {"columns": "atom, x, y and z (Å from the defect's middle), Bader charge (e), and initial-state shift (eV; C 1s and Si 2p) from its own site in the perfect crystal, or for one of the defect's own atoms from its reference", "rows": ["Si1 1.004 -0.570 0.408 +1.74 -0.93", "Si2 0.137 -0.080 -1.841 +1.67 -1.33", "Si3 -1.415 -0.975 0.694 +1.64 -1.37", "Si4 0.138 1.715 0.695 +1.64 -1.37", "C5 -1.473 0.848 -2.472 -2.69 -0.46", "C6 -3.002 -0.029 0.018 -2.69 -0.49", "C7 3.007 0.051 -0.028 -2.64 -1.08", "C8 -1.480 2.622 0.021 -2.69 -0.46", "C9 1.468 -0.842 2.493 -2.63 -1.07", "C10 1.470 -2.633 -0.030 -2.63 -1.06", "C11 1.581 0.917 -2.574 -2.75 -0.92", "C12 0.004 -1.831 -2.572 -2.75 -0.92", "C13 -1.576 -2.740 -0.003 -2.75 -0.94", "C14 1.578 2.741 -0.005 -2.75 -0.95", "Si15 -0.020 0.015 3.168 +2.73 -0.92", "C16 -1.575 -0.907 2.595 -2.75 -0.90"]}, "primitive_cell_Å": ["3.0779 0.0000 0.0000", "-1.5390 2.6655 0.0000", "0.0000 0.0000 10.0772"], "supercell_matrix": [[0, 4, 0], [2, -1, -1], [-5, -2, 0]], "nearest_image_Å": 12.3}, "run_times": ["r²SCAN relaxation in VASP, with core levels and a triplet's single point (159 atoms): 467 s on 16 vCPUs (AMD EPYC).", "r²SCAN relaxation of the perfect cell in VASP, with core levels and Bader charges (160 atoms): 369 s on 16 vCPUs (AMD EPYC).", "r²SCAN single point in VASP, and its Bader charges in critic2, 2 runs (159 to 160 atoms): 228 to 376 s each on 16 vCPUs (AMD EPYC).", "r²SCAN single points without a core hole and with each, in VASP, from a semilocal warm-up, 3 runs (159 to 160 atoms): 379 to 752 s each on 16 vCPUs (AMD EPYC).", "HSE06 single point without a core hole, in VASP, from a semilocal warm-up, 2 runs (159 to 160 atoms): 651 to 852 s each on 16 vCPUs (AMD EPYC).", "HSE06 single point with a core hole, in VASP, from a semilocal warm-up, 7 runs (159 to 160 atoms): 334 to 755 s each on 16 vCPUs (AMD EPYC, Intel Xeon).", "PBEsol single points without a core hole and with each, in VASP, from a semilocal warm-up, 3 runs (159 to 160 atoms): 191 to 488 s each on 16 vCPUs (AMD EPYC).", "PBEsol single point without a core hole, in VASP, from a semilocal warm-up (160 atoms): 72 s on 16 vCPUs (AMD EPYC)."]}